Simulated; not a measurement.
{"formula": "CsCu2Sc3Te6", "space_group": "C2/m", "property": "refractive index and optical absorption", "method": {"name": "r²SCAN+rVV10 by independent particles, moved to HSE06's gap, without excitons, local fields, phonons or spin–orbit coupling", "program": "dft", "known_error": "In our tests on 54 crystals with direct gaps over 1.2 eV, it missed the refractive index measured below the gap by 3% on average, while Abbe numbers were about a quarter too high, and absorption near the edge was often only half the measured."}, "notes": ["If p, d or f levels of Te form a band edge, spin–orbit coupling mixes them, which can brighten a weak or forbidden transition, though not one that parity forbids, and can shrink the spread between polarisations.", "The onsets share the error of HSE06's gap. In our tests on 80 compounds of Cu or Ag, HSE06 missed the measured gap by 0.35 eV on average, and was usually too narrow.", "Coordinates of k are in the reciprocal axes of the conventional cell.", "The remaining notes are on the crystal's structure and ground state.", "r²SCAN+rVV10 puts Cu's and Ag's filled d levels too high, so such a compound's gap is typically 0.6 to 1.1 eV too narrow, and can close.", "With spin–orbit coupling a gap in r²SCAN+rVV10 is usually too narrow, so it needn't be nearer the real one than the gap without."], "caution": "Some of these results are doubtful; see the notes after them.", "structure": {"cell": {"a": 17.808, "b": 4.14, "c": 10.281, "beta": 113.4}, "sites": [["Cs", "2a", 0, 0, 0], ["Cu", "4i", 0.2744, 0, 0.0835], ["Sc", "2c", 0, 0, 0.5], ["Sc", "4i", 0.2883, 0, 0.3651], ["Te", "4i", 0.1401, 0, 0.4225], ["Te", "4i", 0.2981, 0, 0.8517], ["Te", "4i", 0.4267, 0, 0.2848]], "relaxed_in": "r²SCAN+rVV10", "starting_structure": "a calculated one from the Materials Project"}, "values": {"refractive_index_at_long_wavelengths": 3.15, "electronic_permittivity": 9.89, "refractive_index_at_589_nm": 3.82, "refractive_index_at_589_nm_by_polarisation": {"along b": 3.47, "at 6° from c": 3.75, "nearly perpendicular to the bc plane": 4.23}, "birefringence_at_long_wavelengths": 0.17, "birefringence_at_589_nm": 0.767, "abbe_number": null, "onset_of_direct_absorption_at_1_per_μm_eV": 1.16, "onset_above_band_gap_eV": 0.52, "onset_of_direct_absorption_at_10_per_μm_eV": 1.78, "direct_absorption_at_589_nm_per_μm": 25, "efficiency_of_an_ideal_solar_cell_0.5_μm_thick_by_direct_absorption_percent": 13.6}, "ground_state": {"method": "r²SCAN+rVV10", "program": "dft", "energy_above_hull_meV_per_atom": 0, "magnetic_order": "none"}, "notes_on_the_results": {"notes": ["Every transition is moved up by 0.47 eV, which makes the least direct gap 1.04 eV, as in HSE06. The band gap in HSE06 is 0.64 eV, and without phonons nothing is absorbed between the two.", "The transition across r²SCAN+rVV10's least direct gap, at a point near k = (0.49, 0, 0.12), is weak: its Kane energy 2|p|²/m is 0.02 eV, as a mean over polarisations. The first transition at that point whose mean Kane energy is 1 eV or more lies 0.82 eV higher.", "Some polarisation reaches 1 per μm at 1.09 eV, and at 1.50 eV all of them do, a spread of 0.41 eV. The first polarisation lies along b and the last perpendicular to the ab plane, 90° apart.", "Up to 8 eV, the mean ε₂, smoothed, has peaks of 10 at 2.2 eV and 7.9 at 5.2 eV.", "Light of 589 nm lies above the direct gap, so the index there is the real part of a complex one, which we haven't tested and which can change fast with the wavelength. The mean index doesn't rise from 656 nm to 486, where it is 3.92 and 3.06, so it has no Abbe number.", "Sunlight (AM1.5G) offers 61.1 mA/cm² above the band gap of 0.64 eV, of which a film 500 nm thick on a mirror, with no reflection at its front, absorbs 41.1 by direct transitions. With only the radiative loss of a perfect absorber with that gap, a film's efficiency would be 13.6%. With so indirect a gap a real film also absorbs with a phonon's help, as silicon does, and could be far more efficient.", "Spin–orbit coupling, which is left out, narrows the least direct gap by 0.12 eV, and may move the onsets by as much."]}, "run_times": {"this_property": ["HSE06 single point with band energies (12 atoms, 60 k-points, bands at 4 k-points): 60 s on 16 vCPUs (AMD EPYC).", "HSE06 single point (12 atoms, 60 k-points): 5.4 min on 16 vCPUs (AMD EPYC).", "r²SCAN+rVV10 single point with independent-particle optics, 2 runs (12 atoms, 108 k-points): 23 s (1 k-point for the optics, 35 empty bands) and 7.3 min (77 empty bands) on 16 vCPUs (AMD EPYC).", "Together these used 3.8 vCPU-hours."]}}